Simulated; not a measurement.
{"formula": "Cs2HgTcCl6", "space_group": "R-3m", "property": "altermagnetism and spin splitting", "method": {"name": "r²SCAN+rVV10", "program": "dft", "known_error": "Its classing of a given order agreed with a second analysis for all 137 antiferromagnets in our tests, so it is as sure as the calculated order and structure."}, "notes": ["These values belong to the calculated collinear order, which may well not be the real one, and another order would have others.", "The values leave out spin–orbit coupling.", "The remaining notes are on the crystal's structure and ground state.", "Without a U, the gap in r²SCAN+rVV10 of a compound with moments on an open d shell can be several times too narrow.", "r²SCAN+rVV10 can choose the wrong magnetic order, or give one to a crystal that really has none."], "caution": "The crystal's structure or ground state is in some doubt; see the notes after the results.", "values": {"is_altermagnet": false, "largest_spin_moment_within_a_sphere_μB": 2.09}, "structure": {"cell": {"a": 7.11, "c": 49.475}, "sites": [["Cs", "6c", 0, 0, 0.1353], ["Cs", "6c", 0, 0, 0.3032], ["Hg", "6c", 0, 0, 0.4136], ["Tc", "3a", 0, 0, 0], ["Tc", "3b", 0, 0, 0.5], ["Cl", "18h", 0.157, 0.843, 0.0276], ["Cl", "18h", 0.1579, 0.8421, 0.4727]], "relaxed_in": "r²SCAN+rVV10", "starting_structure": "a calculated one from the Alexandria database"}, "ground_state": {"method": "r²SCAN+rVV10", "program": "dft", "energy_above_hull_meV_per_atom": 113, "magnetic_order": "antiferromagnetic"}, "notes_on_the_results": {"notes": ["In the calculated order, spins are opposed in 2/3 of the Tc1–Tc1 pairs at 7.11 Å and in 2/3 of the Tc2–Tc2 pairs at 7.11 Å. An element's sites are numbered as they come in the structure. The real crystal's pattern can be another.", "It isn't an altermagnet, since a translation takes one spin's atoms to the other's, which makes the two spins' bands the same at every k-point. None of the orders that were searched is one.", "The remaining notes are on the crystal's structure and ground state.", "The crystal's strongest bonds, judged by their lengths, formed layers before its relaxation, and now form a three-dimensional network."]}}